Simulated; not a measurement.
{"formula": "C8H6N2O2", "space_group": "P-1", "property": "orbital make-up of the electronic states", "method": {"name": "r²SCAN+rVV10, with Löwdin's projections of the states", "program": "our DFT code", "known_error": "In our tests on 61 crystals, our DFT code and VASP agreed within 0.05 eV on a centre and 1 point on a share nine times in ten, but another choice of orbitals often changes a share by 10 to 60% of itself, and typically moves a centre by 0.1 eV, or by 0.3 for an early metal's d and 0.7 for a metal's p."}, "notes": ["Our DFT code projects the states on free atoms' orbitals, made orthogonal by Löwdin's method, and our own script averages over energy, so counts and shares are approximate.", "A shell's centre is the mean energy of the middle 80% of its filled states, over all its element's atoms, and its marks are the means around their 10% and 90% points. Its count includes its share of the bonds, so a formally empty shell has one too.", "What a shell has below the lowest energy that is counted, as in the 2s bands of N, O and F, is left out, so its count can be short.", "Energies are from the valence-band top, and states are counted down to −12 eV. A shell may have gaps between its marks, so its centre is a mean and needn't be a level. Weight in a distant band can pull a mark far out, and the centre too.", "The shares of the highest filled and the lowest empty state are means over any states that are degenerate with them. Those within 0.3 eV can differ, since a flatter band nearby can outweigh that state.", "The rest of the states lies in shells that aren't named, such as most elements' outer s, or in no orbital, as between the atoms.", "The remaining notes are on the crystal's structure and ground state.", "In a crystal of molecules, the gap in r²SCAN+rVV10 was typically 35 to 45% narrower than by G₀W₀ in our tests."], "values": {"filled_shells": {"C 2p": {"electrons_per_atom": 2.5, "centre_eV": -5.32, "lower_mark_eV": -9.8, "upper_mark_eV": -1.4}, "H 1s": {"electrons_per_atom": 0.6, "centre_eV": -6.9, "lower_mark_eV": -10.0, "upper_mark_eV": -4.5}, "O 2p": {"electrons_per_atom": 4.4, "centre_eV": -4.31, "lower_mark_eV": -8.6, "upper_mark_eV": -1.2}, "N 2p": {"electrons_per_atom": 3.8, "centre_eV": -4.5, "lower_mark_eV": -9.0, "upper_mark_eV": -1.2}}, "shares_within_0.3_eV_of_the_valence_band_top_percent": {"C 2p": 82, "N 2p": 12, "O 2p": 5, "the rest": 1}, "shares_within_0.3_eV_of_the_conduction_band_bottom_percent": {"C 2p": 77, "N 2p": 13, "O 2p": 7, "the rest": 3}, "shares_of_the_highest_filled_state_percent": {"C 2p": 81, "N 2p": 11, "O 2p": 7, "the rest": 1}, "shares_of_the_lowest_empty_state_percent": {"C 2p": 78, "N 2p": 11, "O 2p": 9, "the rest": 2}}, "structure": {"cell": {"a": 3.684, "b": 9.792, "c": 10.125, "alpha": 103.92, "beta": 96.42, "gamma": 98.84}, "sites": [["C", "2i", 0.1066, 0.3015, 0.1667], ["C", "2i", 0.2141, 0.1719, 0.127], ["C", "2i", 0.1981, 0.2757, 0.9521], ["C", "2i", 0.2232, 0.3303, 0.8365], ["C", "2i", 0.2708, 0.1546, 0.9891], ["C", "2i", 0.303, 0.2661, 0.7104], ["C", "2i", 0.3541, 0.3561, 0.6114], ["C", "2i", 0.3523, 0.1227, 0.6757], ["H", "2i", 0.0283, 0.3599, 0.2604], ["H", "2i", 0.182, 0.4398, 0.8497], ["H", "2i", 0.2496, 0.0999, 0.191], ["H", "2i", 0.3598, 0.066, 0.9235], ["H", "2i", 0.4923, 0.8042, 0.5343], ["H", "2i", 0.4607, 0.6337, 0.5655], ["O", "2i", 0.098, 0.3661, 0.0638], ["O", "2i", 0.3041, 0.4813, 0.6436], ["N", "2i", 0.3917, 0.0045, 0.6468], ["N", "2i", 0.4596, 0.2974, 0.4919]], "relaxed_in": "r²SCAN+rVV10", "starting_structure": "a measured one from the Crystallography Open Database"}, "ground_state": {"method": "r²SCAN+rVV10", "program": "our DFT code", "energy_above_hull_meV_per_atom": 299, "magnetic_order": "none"}, "notes_on_the_results": {"notes": ["The remaining notes are on the crystal's structure and ground state.", "Its volume ends 9% smaller than in the measured structure from which it began. The calculation leaves out thermal and zero-point expansion."]}, "run_times": {"this_property": ["Our DFT code, r²SCAN+rVV10 single point with density of states (36 atoms, 63 k-points, 576-point k-mesh for the density of states): 95 s on 16 vCPUs (Intel Xeon)."]}}